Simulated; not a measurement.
{"material": "amorphous SiO₂/largely crystalline HfO₂ with an oxide layer of 75% Ta and 25% V", "family": "dipole layers between amorphous silica and largely crystalline hafnia", "design": {"dopant": "Ta", "codopant": "V", "share": 25}, "added_cations_1e14_per_cm2": {"Ta": 5.44, "V": 1.81}, "method": "Learned potentials made this structure. NEP89 quenched the two films, and PET-MAD relaxed them, and then, with every mass set to 25 u, melted the middle of the stack at 5000 K, held it at 3200 K for 4.5 ps, cooled it to 1400 K in 9 ps and then to 100 K, and relaxed it. r²SCAN at 500 eV (PAW, Γ point, dipole correction) then relaxed it for up to 12 steps, towards 0.12 eV/Å. Atoms tagged 0 stayed where the potentials put them, and those tagged 2 moved as one body. The undoped stacks' and crystalline oxides' values were calculated beforehand in the DFT code, with the same PAW files. A threshold shift is the vacuum step of a blank, which is the same stack with a layer of HfO₂, less this stack's.", "check_against_measurements": "This method missed its check: for six elements, differences between mean shifts were 0.32 V off, where 0.25 was allowed and predicting no change gives 0.44. That supports a large change's direction, and not its size. The other quantities are unchecked. No measured shift was compared for V.", "limits": "There is no silicon channel, gate metal or fixed charge, and the layer was put at the interface by hand. The potentials have no explicit long-range electrostatics. PET-MAD's energies favour large dipoles more than r²SCAN's do, so it probably exaggerates differences between layers. The slab's free faces can set its gap. The melt's height is fixed by an assumed volume for each oxide, which the added thickness mostly repeats.", "note": "This is one small glass. Its step scatters from glass to glass by 0.6 to 1.2 V, depending on the layer, so only the mean of many is a prediction. A state's shares are as the DFT code divides it among the atoms, and another division would give other shares.", "zero_of_the_shifts": "The blank only adds HfO₂ to HfO₂, which should shift nothing, yet its vacuum step lies 0.26 ± 0.05 V from that of the stack with no layer, for an unknown cause. So the zero of these shifts is unsure by about that much, and those from the blank were mostly more negative than the measured ones. This layer's mean shift is negative from the blank and positive from the stack with no layer, so the calculation doesn't show which way it moves a threshold.", "threshold_shift_of_all_cells_V": {"mean": -0.199, "standard_error": 0.051, "cells": 126, "mean_from_the_stack_with_no_layer": 0.058}, "r2SCAN": {"vacuum_step_hafnia_less_silica_eV": -1.752, "slab_gap_eV": 2.672, "highest_filled_state_shares": {"Si": 0.0, "O": 0.95, "Hf": 0.05, "Ta": 0.0, "V": 0.0}, "lowest_empty_state_shares": {"Si": 0.0, "O": 0.26, "Hf": 0.0, "Ta": 0.06, "V": 0.66}, "threshold_shift_V": -0.553, "largest_force_left_eV_per_angstrom": 0.744, "dopants": {"Ta": {"effective_coordination_number": 5.22, "oxygen_bond_angstrom": 1.952, "share_of_its_oxygens_on_Si": 0.29, "share_of_its_oxygens_on_Hf": 0.36}, "V": {"effective_coordination_number": 3.89, "oxygen_bond_angstrom": 1.712, "share_of_its_oxygens_on_Si": 0.25, "share_of_its_oxygens_on_Hf": 0.12}}, "Si_O_Si_bridges": 42, "oxygens_on_one_Si": 12, "O_O_bonds": 0}, "structure_from_the_learned_potentials": {"cell_angstrom": [10.5, 10.5, 30.0], "elements": "Si O Si Si Si O O Si O O Si O O O O O Si O Si O O O O Si O Si Si O O O O Si O O O Si Si Si O O O Si Si Si Si O Si O O O O O O Si O O Si O O O O O O O O O Si O O Si O O Hf Hf O O O O Hf O Hf O O O O O O O Hf O O O O Hf Hf O O O Hf Hf O O Hf Hf O O O Hf O O O O O O O Hf Hf O Hf O O O O O O O O Hf O Hf O Hf Hf O O Hf O Hf O Hf O Hf Hf O O Ta O O O O Ta O O O O O Ta O O O O O O V O O O Ta O V Ta Ta", "tags": "0001010000011000011101010110001101000011101101101010110000110100111010112122212111221112112122221221222122112211222122111122111212112112212211111111111111111111111111111111", "positions_angstrom": [[4.517, 4.554, 6.244], [3.075, 4.313, 6.938], [4.161, 9.939, 6.262], [8.027, 0.39, 13.801], [8.043, 7.101, 6.327], [3.947, 0.683, 10.347], [4.951, 3.144, 5.588], [3.866, 0.668, 8.742], [1.1, 3.578, 8.604], [8.564, 9.489, 8.693], [5.426, 1.963, 6.605], [9.858, 0.253, 10.638], [10.044, 2.58, 12.482], [9.339, 2.092, 8.333], [1.422, 2.11, 6.497], [8.844, 5.83, 5.731], [1.598, 0.598, 7.078], [3.771, 4.479, 16.541], [2.879, 0.228, 11.521], [9.407, 8.111, 11.255], [9.036, 8.365, 6.389], [3.529, 4.873, 13.565], [6.899, 2.22, 7.17], [4.53, 7.506, 13.33], [2.257, 0.732, 8.556], [4.254, 6.58, 10.445], [9.659, 9.235, 10.025], [7.51, 6.721, 7.825], [4.508, 1.939, 7.959], [8.569, 0.456, 6.436], [1.222, 6.909, 11.252], [1.836, 8.053, 10.295], [5.689, 4.797, 7.351], [5.866, 6.735, 13.887], [2.621, 10.382, 6.042], [6.006, 6.187, 8.124], [9.541, 4.578, 6.446], [8.461, 1.982, 6.951], [3.112, 7.353, 9.563], [5.634, 6.248, 9.676], [3.692, 5.148, 10.899], [9.264, 9.726, 7.226], [3.251, 4.185, 12.083], [10.42, 7.123, 12.216], [1.624, 3.633, 7.051], [1.493, 1.004, 11.892], [10.36, 1.027, 12.012], [5.227, 0.574, 5.79], [8.262, 1.41, 15.024], [0.638, 4.596, 6.187], [8.718, 3.895, 15.196], [5.017, 7.252, 7.403], [0.602, 8.667, 9.422], [4.384, 9.796, 15.329], [9.304, 4.631, 8.08], [4.519, 5.859, 5.253], [5.155, 7.275, 5.776], [0.322, 10.137, 7.27], [6.734, 1.012, 12.945], [3.837, 0.372, 12.809], [6.736, 7.377, 5.392], [0.345, 7.856, 13.592], [4.384, 8.617, 5.355], [4.37, 9.854, 7.901], [4.607, 7.496, 11.727], [9.822, 3.89, 10.463], [0.042, 4.041, 11.904], [8.979, 3.137, 5.929], [4.99, 8.928, 14.048], [10.008, 3.449, 8.965], [4.286, 2.929, 12.154], [0.362, 6.445, 15.924], [3.644, 2.892, 23.226], [1.83, 6.397, 20.595], [8.887, 1.481, 22.741], [3.646, 1.519, 24.701], [1.896, 4.01, 22.924], [3.678, 0.056, 20.879], [0.145, 2.895, 23.222], [5.43, 10.169, 18.994], [5.471, 1.118, 20.703], [9.274, 5.516, 17.566], [5.392, 1.481, 22.74], [3.642, 6.779, 24.672], [1.984, 5.001, 19.074], [0.044, 0.105, 20.542], [3.044, 7.111, 16.587], [1.899, 9.266, 22.912], [5.404, 6.505, 20.564], [6.104, 3.063, 14.651], [7.144, 4.34, 24.745], [2.016, 10.277, 18.982], [3.641, 4.337, 24.747], [0.147, 8.149, 23.193], [5.392, 5.488, 24.31], [8.893, 4.006, 22.93], [7.16, 0.173, 20.992], [3.65, 9.575, 24.731], [8.897, 0.225, 24.318], [0.315, 9.089, 19.177], [5.392, 4.007, 22.935], [0.146, 4.34, 24.739], [7.147, 8.146, 23.197], [3.592, 3.762, 19.564], [0.143, 6.779, 24.664], [5.39, 6.734, 22.718], [5.133, 5.02, 18.863], [8.811, 6.72, 20.617], [5.401, 9.264, 22.915], [1.896, 6.739, 22.714], [3.035, 7.31, 13.87], [7.28, 5.4, 20.172], [7.141, 1.521, 24.702], [0.148, 9.577, 24.731], [0.146, 1.52, 24.692], [8.774, 1.223, 20.586], [3.648, 8.147, 23.194], [7.141, 6.78, 24.673], [6.964, 3.679, 19.158], [3.732, 7.889, 21.076], [7.783, 8.645, 16.925], [8.842, 2.844, 19.226], [8.888, 6.736, 22.715], [7.151, 9.576, 24.736], [10.425, 5.379, 20.494], [8.536, 10.478, 18.8], [0.208, 8.704, 17.034], [1.896, 5.488, 24.303], [9.217, 7.711, 18.898], [7.142, 2.893, 23.228], [0.218, 2.592, 21.058], [3.626, 9.116, 19.451], [8.894, 5.487, 24.305], [0.133, 7.914, 21.028], [7.064, 7.737, 21.066], [5.399, 0.225, 24.319], [1.9, 1.483, 22.739], [0.273, 3.715, 19.317], [8.896, 9.264, 22.913], [1.9, 0.225, 24.317], [5.278, 2.502, 19.183], [1.878, 1.143, 20.624], [1.684, 7.926, 15.166], [4.798, 7.473, 18.823], [2.814, 9.586, 15.516], [10.2, 4.564, 16.082], [5.484, 9.187, 16.413], [3.608, 2.581, 21.162], [3.308, 2.526, 14.564], [3.675, 5.332, 20.918], [5.019, 1.706, 13.469], [1.984, 2.5, 19.166], [5.968, 6.556, 16.436], [1.665, 3.936, 11.923], [10.023, 5.499, 12.481], [8.365, 6.967, 15.269], [6.961, 10.188, 17.808], [7.58, 9.415, 14.295], [9.477, 0.208, 13.101], [7.057, 2.691, 21.049], [1.932, 7.807, 19.193], [0.231, 3.335, 17.307], [6.857, 1.283, 16.997], [7.349, 2.796, 15.74], [1.277, 4.212, 14.972], [4.905, 0.794, 15.144], [7.035, 3.753, 17.132], [9.341, 7.361, 16.931], [2.428, 9.224, 11.231], [2.989, 4.059, 15.01], [4.448, 6.194, 17.315], [6.748, 7.931, 15.153]]}, "structure_after_r2SCAN": {"cell_angstrom": [10.5, 10.5, 30.0], "elements": "Si O Si Si Si O O Si O O Si O O O O O Si O Si O O O O Si O Si Si O O O O Si O O O Si Si Si O O O Si Si Si Si O Si O O O O O O Si O O Si O O O O O O O O O Si O O Si O O Hf Hf O O O O Hf O Hf O O O O O O O Hf O O O O Hf Hf O O O Hf Hf O O Hf Hf O O O Hf O O O O O O O Hf Hf O Hf O O O O O O O O Hf O Hf O Hf Hf O O Hf O Hf O Hf O Hf Hf O O Ta O O O O Ta O O O O O Ta O O O O O O V O O O Ta O V Ta Ta", "tags": "0001010000011000011101010110001101000011101101101010110000110100111010112122212111221112112122221221222122112211222122111122111212112112212211111111111111111111111111111111", "positions_angstrom": [[4.517, 4.554, 6.244], [3.075, 4.313, 6.938], [4.161, 9.939, 6.262], [7.87, 0.083, 13.862], [8.043, 7.101, 6.327], [3.898, 0.648, 10.355], [4.951, 3.144, 5.588], [3.866, 0.668, 8.742], [1.1, 3.578, 8.604], [8.564, 9.489, 8.693], [5.426, 1.963, 6.605], [9.809, 0.077, 10.717], [9.999, 2.449, 12.47], [9.339, 2.092, 8.333], [1.422, 2.11, 6.497], [8.844, 5.83, 5.731], [1.598, 0.598, 7.078], [3.505, 4.021, 16.533], [2.798, 0.084, 11.457], [9.326, 7.964, 11.24], [9.036, 8.365, 6.389], [3.394, 4.615, 13.612], [6.899, 2.22, 7.17], [4.353, 7.304, 13.374], [2.257, 0.732, 8.556], [4.191, 6.428, 10.472], [9.603, 9.098, 10.024], [7.51, 6.721, 7.825], [4.508, 1.939, 7.959], [8.569, 0.456, 6.436], [1.159, 6.818, 11.289], [1.751, 7.876, 10.231], [5.689, 4.797, 7.351], [5.694, 6.509, 13.87], [2.621, 10.382, 6.042], [6.006, 6.187, 8.124], [9.541, 4.578, 6.446], [8.461, 1.982, 6.951], [3.012, 7.098, 9.55], [5.581, 6.217, 9.67], [3.763, 4.958, 10.962], [9.264, 9.726, 7.226], [3.224, 3.975, 12.088], [10.332, 6.989, 12.223], [1.624, 3.633, 7.051], [1.424, 0.818, 11.962], [10.284, 0.872, 12.081], [5.227, 0.574, 5.79], [7.891, 0.971, 15.232], [0.638, 4.596, 6.187], [8.471, 3.549, 15.051], [5.017, 7.252, 7.403], [0.495, 8.469, 9.367], [4.24, 9.552, 15.472], [9.304, 4.631, 8.08], [4.519, 5.859, 5.253], [5.155, 7.275, 5.776], [0.322, 10.137, 7.27], [6.616, 0.714, 12.978], [3.749, 0.05, 12.767], [6.736, 7.377, 5.392], [0.186, 7.717, 13.618], [4.384, 8.617, 5.355], [4.37, 9.854, 7.901], [4.427, 7.375, 11.763], [9.786, 3.819, 10.47], [0.018, 3.906, 11.905], [8.979, 3.137, 5.929], [4.825, 8.68, 14.182], [10.008, 3.449, 8.965], [4.218, 2.685, 12.18], [0.146, 6.034, 15.799], [3.185, 2.379, 23.134], [1.368, 5.952, 20.485], [8.428, 0.968, 22.649], [3.187, 1.007, 24.609], [1.438, 3.497, 22.832], [3.194, -0.42, 20.831], [-0.314, 2.382, 23.13], [4.822, 9.728, 18.883], [4.94, 0.653, 20.533], [9.24, 5.004, 17.551], [4.933, 0.968, 22.648], [3.183, 6.267, 24.58], [1.546, 4.588, 18.944], [-0.332, -0.357, 20.734], [2.727, 6.652, 16.558], [1.44, 8.754, 22.82], [4.966, 6.035, 20.492], [5.927, 2.817, 14.596], [6.685, 3.828, 24.653], [1.497, 9.859, 18.967], [3.182, 3.825, 24.655], [-0.312, 7.637, 23.101], [4.933, 4.975, 24.218], [8.434, 3.494, 22.838], [6.741, -0.295, 20.282], [3.191, 9.063, 24.639], [8.438, -0.288, 24.226], [-0.228, 8.759, 19.225], [4.933, 3.495, 22.843], [-0.313, 3.827, 24.647], [6.688, 7.634, 23.105], [3.128, 3.34, 19.467], [-0.316, 6.267, 24.572], [4.931, 6.222, 22.626], [4.754, 4.571, 18.81], [8.39, 6.2, 20.538], [4.942, 8.752, 22.824], [1.437, 6.227, 22.622], [2.854, 7.104, 13.903], [6.875, 4.869, 20.107], [6.682, 1.009, 24.61], [-0.311, 9.065, 24.639], [-0.313, 1.008, 24.6], [8.469, 0.826, 20.463], [3.189, 7.634, 23.102], [6.682, 6.267, 24.581], [6.522, 3.155, 19.091], [3.293, 7.406, 20.996], [7.575, 8.269, 16.988], [8.445, 2.401, 19.119], [8.429, 6.223, 22.623], [6.692, 9.064, 24.644], [9.995, 4.903, 20.414], [8.626, 9.941, 18.786], [-0.04, 8.271, 16.941], [1.437, 4.975, 24.211], [8.869, 7.181, 18.833], [6.682, 2.381, 23.136], [-0.254, 2.161, 20.931], [3.106, 8.643, 19.383], [8.435, 4.975, 24.213], [-0.354, 7.447, 20.978], [6.622, 7.256, 20.965], [4.94, -0.287, 24.228], [1.441, 0.971, 22.647], [-0.162, 3.321, 19.115], [8.438, 8.752, 22.821], [1.441, -0.287, 24.225], [4.778, 2.066, 19.091], [1.435, 0.721, 20.553], [1.467, 7.652, 15.236], [4.386, 7.035, 18.772], [2.694, 9.26, 15.729], [10.012, 4.153, 15.959], [5.395, 8.953, 16.494], [3.164, 2.109, 21.055], [3.133, 2.186, 14.469], [3.22, 4.861, 20.822], [4.876, 1.388, 13.467], [1.525, 2.092, 19.084], [5.649, 6.27, 16.398], [1.638, 3.767, 11.851], [10.002, 5.351, 12.507], [8.11, 6.567, 15.297], [6.68, 9.721, 18.104], [7.492, 9.059, 14.246], [9.356, 0.139, 13.209], [6.628, 2.126, 20.96], [1.469, 7.356, 19.132], [-0.038, 2.818, 17.101], [6.678, 0.857, 17.464], [7.162, 2.535, 15.675], [1.083, 3.806, 14.842], [4.753, 0.545, 15.191], [6.774, 3.414, 17.085], [9.145, 6.943, 16.906], [2.366, 9.131, 11.008], [2.79, 3.699, 14.966], [4.165, 5.784, 17.27], [6.573, 7.672, 15.199]]}, "run_times": ["melt and quench of 2 cells with the learned potential PET-MAD, 64 runs (172 atoms): 2,149 to 5,078 s each on 4 vCPUs (AMD EPYC, Intel Xeon).", "r²SCAN relaxation, 128 runs (172 atoms): 144 to 738 s each on 16 vCPUs (AMD EPYC, Intel Xeon).", "HSE06 single point, 4 runs (172 atoms): 580 to 1,245 s each on 16 vCPUs (AMD EPYC, Intel Xeon)."]}